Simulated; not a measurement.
{"formula": "Sb2Te2Se", "space_group": "R3m", "property": "shifts of the vibrations at Γ with pressure", "method": {"name": "harmonic modes at Γ, from force constants by displacements in r²SCAN+rVV10, in cells with 2% less and more volume, with the shape and atoms relaxed", "program": "The DFT code, with our own scripts for the modes and their slopes", "known_error": "In our tests on 14 insulators without moments, half of 62 measured slopes, all under 10 cm⁻¹ per GPa, were met within 0.4, and nine in ten within 1.1."}, "notes": ["A Grüneisen parameter is −d ln ν/d ln V, and a slope is that times the frequency over the bulk modulus, both at zero pressure and 0 K.", "Under 50 cm⁻¹ neither a Grüneisen parameter nor a slope counts as a value, since a small error in the forces can change them much.", "In our tests, two codes' Grüneisen parameters differed by up to 0.15 for lines above 170 cm⁻¹, and mostly by up to 0.4 for those from 90 to 150, and none under 90 was compared. For a line near 90 cm⁻¹ that pressure softens fast, they were −5.9 and −4.4.", "Polar modes are taken at their transverse frequencies.", "The values leave out spin–orbit coupling.", "The remaining notes are on the crystal's structure and ground state.", "The ground state's two gaps alone don't show whether spin–orbit coupling has inverted the bands.", "Without spin–orbit coupling, a narrow gap in r²SCAN+rVV10 of a compound of Sb, Te, Hg or Tl can be too wide as well as too narrow.", "With spin–orbit coupling a gap in r²SCAN+rVV10 is usually too narrow, unless the bands are inverted, so it needn't be nearer the real one than the gap without."], "structure": {"cell": {"a": 4.202, "c": 30.187}, "sites": [["Sb", "3a", 0, 0, 0], ["Sb", "3a", 0, 0, 0.1995], ["Te", "3a", 0, 0, 0.3906], ["Te", "3a", 0, 0, 0.5986], ["Se", "3a", 0, 0, 0.8178]], "relaxed_in": "r²SCAN+rVV10", "starting_structure": "a calculated one from the Alexandria database"}, "values": {"highest_mode_slope_cm-1_per_GPa": 2.4, "highest_mode_gruneisen_parameter": 0.4, "least_gruneisen_parameter_of_modes_from_50_cm-1": 0.2, "modes": [{"frequency_cm-1": 48, "symmetry": "E", "allowed_in": "Raman and infrared", "gruneisen_parameter": null, "slope_cm-1_per_GPa": null, "kinetic_energy_and_motion": "Sb 73%, Te 27%"}, {"frequency_cm-1": 57, "symmetry": "E", "allowed_in": "Raman and infrared", "gruneisen_parameter": 2.4, "slope_cm-1_per_GPa": 4.4, "kinetic_energy_and_motion": "Sb 48%, Se 33%, Te 19%; stretches Sb–Te"}, {"frequency_cm-1": 74, "symmetry": "A1", "allowed_in": "Raman and infrared", "gruneisen_parameter": 1.4, "slope_cm-1_per_GPa": 3.4, "kinetic_energy_and_motion": "Sb 40%, Te 37%, Se 23%"}, {"frequency_cm-1": 108, "symmetry": "E", "allowed_in": "Raman and infrared", "gruneisen_parameter": 0.6, "slope_cm-1_per_GPa": 2.0, "kinetic_energy_and_motion": "Te 79%"}, {"frequency_cm-1": 120, "symmetry": "A1", "allowed_in": "Raman and infrared", "gruneisen_parameter": 0.6, "slope_cm-1_per_GPa": 2.3, "kinetic_energy_and_motion": "Te 75%, Se 17%; stretches Sb–Te"}, {"frequency_cm-1": 123, "symmetry": "E", "allowed_in": "Raman and infrared", "gruneisen_parameter": 1.1, "slope_cm-1_per_GPa": 4.4, "kinetic_energy_and_motion": "Se 38%, Te 31%, Sb 31%"}, {"frequency_cm-1": 164, "symmetry": "A1", "allowed_in": "Raman and infrared", "gruneisen_parameter": 0.2, "slope_cm-1_per_GPa": 1.0, "kinetic_energy_and_motion": "Sb 53%, Se 28%, Te 19%; stretches Sb–Te"}, {"frequency_cm-1": 182, "symmetry": "A1", "allowed_in": "Raman and infrared", "gruneisen_parameter": 0.4, "slope_cm-1_per_GPa": 2.4, "kinetic_energy_and_motion": "Sb 58%, Te 24%, Se 18%; stretches Sb–Te"}], "bulk_modulus_GPa": 31, "percent_change_of_axes_for_1_percent_of_volume": {"a": 0.17, "c": 0.66}}, "measured": ["Measured on Sb2Te2Se (R-3m): bulk modulus 44 GPa (powder, high-pressure X-ray diffraction)."], "ground_state": {"method": "r²SCAN+rVV10", "program": "dft", "energy_above_hull_meV_per_atom": 30, "magnetic_order": "none"}, "notes_on_the_results": {"notes": ["A separate calculation of its harmonic spectrum, by frozen waves, found no imaginary mode at its own wavevectors.", "The remaining notes are on the crystal's structure and ground state.", "The crystal lies 30 meV per atom above another structure of this formula, a measured one (COD 9007591) in space group R-3m."]}, "run_times": {"this_property": ["r²SCAN+rVV10 relaxation in a fixed cell, 7 runs (5 atoms, 338 k-points): from 6 s (1 step) to 18 s (5 steps) on 16 vCPUs (AMD EPYC), summing to 80 s.", "r²SCAN+rVV10 finite-difference Γ-point phonons with their ground state, 4 runs (5 atoms): from 64 s (338 k-points) to 1.7 min (1,058 k-points) on 16 vCPUs, summing to 5.6 min.", "Together these used 1.9 vCPU-hours."]}}